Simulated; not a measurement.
{"formula": "KNbF6", "space_group": "P4_2/mcm", "property": "Bader charges", "method": {"name": "r²SCAN, with Bader's analysis of the density", "program": "our DFT code", "known_error": "In our tests on over 100 crystals, our DFT code's and VASP's mean charges of an element differed by 0.01 e in the median, and by about 0.3 e at most, in perchlorates, where our DFT code's match a calculation with all the electrons."}, "notes": ["A Bader charge is not an oxidation state: in a salt it's usually smaller, and in an alloy it also counts how the atoms share the space.", "Our own script averages the atoms' charges, and gives any maximum of the density on a bond between two like atoms of a non-metal or metalloid to those atoms.", "The remaining notes are on the crystal's structure and ground state.", "The gap of a halide in r²SCAN is typically 25 to 35% too narrow, by our tests."], "values": {"mean_charges_e": {"K": 0.93, "Nb": 3.17, "F": -0.68}, "mean_basin_volumes_Å3": {"K": 20.5, "Nb": 8.5, "F": 16.9}}, "structure": {"cell": {"a": 5.262, "c": 9.673}, "sites": [["K", "2b", 0, 0, 0.25], ["Nb", "2c", 0.5, 0.5, 0], ["F", "4i", 0.2429, 0.2429, 0], ["F", "8o", 0.3181, 0.3181, 0.362]], "relaxed_in": "r²SCAN", "starting_structure": "a calculated one from the Materials Project"}, "ground_state": {"method": "r²SCAN", "program": "our DFT code", "energy_above_hull_meV_per_atom": 0, "magnetic_order": "none"}, "notes_on_the_results": {"notes": ["The basins leave out 2% of the cell, where the density is under 0.001 electrons per bohr³.", "The remaining notes are on the crystal's structure and ground state.", "The crystal's relaxation began in space group P-4c2 with 16 atoms in the primitive cell, and ended within 0.03 Å of the higher symmetry of space group P4_2/mcm."]}, "run_times": {"this_property": ["Our DFT code, r²SCAN single point with Bader charges (16 atoms, 150 k-points): 11 s on 4 vCPUs (AMD EPYC)."]}}